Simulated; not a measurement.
{"formula": "ZrTiInN", "space_group": "P-3m1", "property": "Bader charges", "method": {"name": "r²SCAN, with Bader's analysis of the density", "program": "our DFT code", "known_error": "In our tests on over 100 crystals, our DFT code's and VASP's mean charges of an element differed by 0.01 e in the median, and by about 0.3 e at most, in perchlorates, where our DFT code's match a calculation with all the electrons."}, "notes": ["A Bader charge is not an oxidation state: in a salt it's usually smaller, and in an alloy it also counts how the atoms share the space.", "Our own script averages the atoms' charges, and gives any maximum of the density on a bond between two like atoms of a non-metal or metalloid to those atoms.", "Electrons between the atoms, as in an electride, count as an atom's unless the density has a maximum there."], "structure": {"cell": {"a": 3.194, "c": 14.449}, "sites": [["Zr", "2d", "1/3", "2/3", 0.0893], ["Ti", "2d", "1/3", "2/3", 0.4277], ["In", "2d", "1/3", "2/3", 0.736], ["N", "1a", 0, 0, 0], ["N", "1b", 0, 0, 0.5]], "relaxed_in": "r²SCAN", "starting_structure": "a calculated one, made by putting other elements into a structure from the Materials Project or the Crystallography Open Database and relaxing it with the learned potential PET-OMat"}, "values": {"mean_charges_e": {"Zr": 1.42, "Ti": 1.43, "In": -0.88, "N": -1.96}, "mean_basin_volumes_Å3": {"Zr": 14.7, "Ti": 10.6, "In": 26.2, "N": 12.3}}, "ground_state": {"method": "r²SCAN", "program": "our DFT code", "energy_above_hull_meV_per_atom": 27, "magnetic_order": "none"}, "run_times": {"this_property": ["Our DFT code, r²SCAN single point with Bader charges (8 atoms, 882 k-points): 23 s on 4 vCPUs (AMD EPYC)."]}}